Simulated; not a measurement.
{"formula": "La3Pd7Ge2", "space_group": "I4/mmm", "property": "relaxed structure and formation energy", "method": {"name": "r²SCAN", "program": "dft", "known_error": "On alloys and other crystals with few anions or none in our tests, it missed measured formation enthalpies by 0.05 eV per atom and volumes by 1.5% on average. Its competing phases and elements may have used any of our builds. Put on one zero, their energies agreed within 0.13 meV per atom in nine of ten, but about one magnetic run in fifty ended in another state."}, "notes": ["A learned potential took the relaxation's first steps, and DFT finished it. No distortion of lower symmetry was looked for, except any that an order of spins or orbitals brings, so the crystal may be unstable against one.", "The hull is built from a list of measured and predicted phases of these elements, in the same method. Most of those were relaxed by a learned potential and then loosely by DFT, which in a few left the potential's cell as it was.", "In our tests the cohesive energies of 22 transition metals missed by 0.4 eV per atom on average, and a compound carries its elements' errors in proportion.", "The states at the Fermi level are averaged over about 0.1 eV.", "A label such as La1 counts that element's sites, in the structure's order.", "The formation energy is relative to double hcp La, fcc Pd (ferromagnetic in r²SCAN, unlike the real metal; the moments lower that metal by about 10 meV per Pd atom) and diamond Ge.", "Our list of phases has no other structure of this formula, so none was compared."], "structure": {"cell": {"a": 4.166, "c": 27.953}, "sites": [["La", "2a", 0, 0, 0], ["La", "4e", 0, 0, 0.1743], ["Pd", "2b", 0, 0, 0.5], ["Pd", "4e", 0, 0, 0.2821], ["Pd", "8g", 0, 0.5, 0.0778], ["Ge", "4e", 0, 0, 0.3741]], "relaxed_in": "r²SCAN", "before_relaxation": {"source": "a calculated one from the Alexandria database", "space_group": "I4/mmm", "cell": {"a": 4.187, "c": 28.062}, "sites": [["La", "2a", 0, 0, 0], ["La", "4e", 0, 0, 0.1738], ["Pd", "2b", 0, 0, 0.5], ["Pd", "4e", 0, 0, 0.2815], ["Pd", "8g", 0, 0.5, 0.078], ["Ge", "4e", 0, 0, 0.3733]]}}, "values": {"formation_energy_eV_per_atom": -0.8, "energy_above_hull_meV_per_atom": 97, "cohesive_energy_eV_per_atom": 4.82, "band_gap_eV": 0.0, "states_at_fermi_level_per_eV_per_atom": 0.54, "unenhanced_sommerfeld_coefficient_mJ_per_K2_per_mol_of_atoms": 1.27, "density_g_per_cm3": 8.95, "volume_Å3_per_atom": 20.21, "magnetic_order": "none", "dimensions_of_bonding": 3, "is_polar": false, "nearest_neighbours_Å": {"Pd–Ge": 2.48, "La–Pd": 2.95}, "neighbours": {"La1": "12 Pd (4 at 2.95 and 8 at 3.01 Å) [cuboctahedron]", "La2": "9 Pd (1 at 3.01, 4 at 3.19 and 4 at 3.41 Å) and 4 Ge at 3.24 Å", "Pd1": "4 La at 2.95 Å and 8 Pd at 3.01 Å [cuboctahedron]", "Pd2": "1 Ge at 2.57 Å and 5 La (1 at 3.01 and 4 at 3.19 Å)", "Pd3": "2 Ge at 2.48 Å (114° apart), 6 Pd (4 at 2.95 and 2 at 3.01 Å) and 4 La (2 at 3.01 and 2 at 3.41 Å)", "Ge": "5 Pd (4 at 2.48 and 1 at 2.57 Å) and 4 La at 3.24 Å"}, "lowest_mixture_of_other_formulas": [{"formula": "La4Pd12Ge", "space_group": "Im-3m", "share_of_atoms": 0.644, "formation_energy_eV_per_atom": -0.857, "structure_is_by_analogy": true}, {"formula": "La3Pd4Ge4", "space_group": "Immm", "share_of_atoms": 0.333, "formation_energy_eV_per_atom": -0.966, "structure_is_from": "the Materials Project"}, {"formula": "LaPdGe", "space_group": "Pnma", "share_of_atoms": 0.023, "formation_energy_eV_per_atom": -1.019, "structure_is_by_analogy": true}], "energy_above_that_mixture_meV_per_atom": 97}, "notes_on_the_results": {"notes": ["No lower state came from starting with parallel or opposed spins."]}, "run_times": {"relaxation_and_ground_state": ["The learned potential PET-MAD, first guess at the structure, which DFT may not use (12 atoms): 15 s on 4 vCPUs (AMD EPYC).", "r²SCAN single point, 9 runs (12 atoms): from 13 s (144 k-points, light settings) to 44 s (144 k-points, spin-polarised, light settings) on 4 vCPUs, summing to 4.5 min.", "r²SCAN single point, 2 runs (24 atoms, 72 k-points, spin-polarised, light settings): 20 to 37 s each on 16 vCPUs (Intel Xeon).", "r²SCAN relaxation (12 atoms, 243 k-points, 5 steps): 10 s on 16 vCPUs (Intel Xeon).", "r²SCAN single point with band energies (12 atoms, 200 k-points, bands at 106 k-points): 20 s on 16 vCPUs (Intel Xeon).", "Together these used 42 vCPU-minutes."]}}